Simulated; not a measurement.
{"material": "β-Al₀.₂₅In₀.₅Ga₁.₂₅O₃/β-Al₀.₇₅In₀.₂₅GaO₃ on β-Ga₂O₃(010)", "family": "junctions of β-Ga₂O₃'s alloys", "design": {"substrate": "beta-Ga2O3", "face": "010", "first": "beta-Al0.25In0.5Ga1.25O3", "second": "beta-Al0.75In0.25GaO3"}, "junction": "β-Al₀.₂₅In₀.₅Ga₁.₂₅O₃/β-Al₀.₇₅In₀.₂₅GaO₃ on β-Ga₂O₃(010)", "structure": "β-gallia", "substrate": "β-Ga₂O₃", "face": "(010)", "method": {"program": "dft", "version": "0.2.0 for most permittivities and relaxations of superlattices", "settings": "PAW at 520 eV. Each layer is relaxed in r²SCAN as a strained bulk crystal. Its band edges are those of a dielectric-dependent hybrid, which is PBE0 with its share of exact exchange set once to the inverse of the layer's electronic permittivity in r²SCAN. r²SCAN adds the shifts from a finer k-mesh and from spin–orbit coupling. The potentials at the atoms of an r²SCAN superlattice line up the two layers, whose middles are held while the interfaces relax, and the barriers are the mean of its two interfaces'."}, "check_against_measurements": {"summary": "The barrier for electrons was compared with 10 measured junctions of β-(Al,Ga)₂O₃ on β-Ga₂O₃ (Bhuiyan et al., 2020, 2021 and 2023; Wakabayashi et al., 2018), each a valence offset from photoemission plus measured gaps, with up to 52% Al, which was rounded to eighths. Its mean error was 0.07 eV in a value and 0.12 eV in a change between two junctions, but nine of the ten come from one laboratory and are uncertain by 0.15 to 0.2 eV, and four are on (100), which isn't offered here since its calculated value depends by up to 0.2 eV on where the alloy's cell is cut. The barrier for holes, on which the type of alignment rests, failed its check, and the face's effect, alloys with In or more Al, other substrates and the gaps are unchecked.", "properties": {"barrier for electrons": {"bar": "met", "least_change_taken_as_resolved": "0.2 eV"}}, "failed": {"barrier for holes": "an error in a change of 0.133 eV, against a bar of 0.06 and 0.125 for predicting no change"}}, "warnings": "An alloy is one small ordered cell, the interfaces are undoped, and the atoms don't vibrate. Whether a layer could be grown, or would relax its strain, separate or take another structure, is untested.", "definitions": "The barrier for electrons is the second layer's conduction edge less the first's, and that for holes is the first's valence edge less the second's. Of the four methods, the last is the result, and the only one that the check against measurements speaks of. The substrate only sets the lattice in the plane. Strain is positive under tension, against a lattice that in an alloy is interpolated linearly between calculated ones.", "barriers_from_the_first_layer_into_the_second_eV": {"r²SCAN": {"electrons": 0.758, "holes": -0.005}, "HSE06": {"electrons": 0.749, "holes": 0.021}, "dielectric-dependent hybrid": {"electrons": 0.82, "holes": 0.14}, "that hybrid with spin–orbit coupling": {"electrons": 0.82, "holes": 0.139}}, "calculated_alignment": "straddling (type I)", "layers": [{"material": "β-Al₀.₂₅In₀.₅Ga₁.₂₅O₃", "is_an_ordered_model_of_an_alloy": true, "strains_along_the_cell_vectors_in_the_plane_percent": [-1.38, -2.45], "principal_strains_in_the_plane_percent": [-3.1, -1.11], "strain_along_the_growth_percent": 1.56, "mean_bonds_A": {"In–O": 2.13, "Al–O": 1.965, "Ga–O": 2.013, "Ga–O in tetrahedra": 1.839}, "electronic_permittivity_r2scan": 3.72, "share_of_exact_exchange": 0.269, "orbitals_of_the_edges_r2scan": {"valence": {"O 2p": 0.985, "Ga 3d": 0.011}, "conduction": {"O 2s": 0.292, "O 2p": 0.061, "In 5s": 0.196, "In 5p": 0.008, "Al 3s": 0.04, "Ga 4s": 0.389, "Ga 4p": 0.012}}, "gap_eV": {"r²SCAN": 2.587, "HSE06": 3.676, "dielectric-dependent hybrid": 4.58, "that hybrid with spin–orbit coupling": 4.582}, "structure_before_relaxing_A": {"symbols": ["O", "O", "O", "O", "O", "O", "O", "O", "O", "O", "O", "O", "In", "In", "Al", "Ga", "Ga", "Ga", "Ga", "Ga"], "cell": [[5.809, 0.0, 0.0], [-2.925066, 11.899769, 0.0], [0.0, 0.0, 3.157062]], "positions": [[0.156354, 1.963462, 0.0], [2.764431, 2.05866, 0.0], [0.04208, 5.902285, 0.0], [2.841854, 5.997484, 0.0], [0.119503, 9.841109, 0.0], [2.72758, 9.936307, 0.0], [4.304387, 0.047599, 1.578531], [1.582036, 3.891225, 1.578531], [4.190113, 3.986423, 1.578531], [-1.306179, 7.913346, 1.578531], [1.301898, 8.008545, 1.578531], [-1.420453, 11.85217, 1.578531], [2.990452, 4.045922, 0.0], [-0.106518, 7.853848, 0.0], [1.356015, 1.903963, 1.578531], [1.527919, 9.995806, 1.578531], [4.354899, 1.070979, 0.0], [-1.470965, 10.82879, 0.0], [-0.008432, 4.878905, 1.578531], [2.892366, 7.020864, 1.578531]]}, "structure_after_relaxing_A": {"symbols": ["O", "O", "O", "O", "O", "O", "O", "O", "O", "O", "O", "O", "In", "In", "Al", "Ga", "Ga", "Ga", "Ga", "Ga"], "cell": [[5.809, 0.0, 0.0], [-2.925066, 11.899769, 0.0], [0.0, 0.0, 3.165765]], "positions": [[0.203464, 1.845783, -0.0], [2.67586, 1.873616, 0.0], [0.049843, 5.74516, -0.0], [2.825002, 6.118782, 0.0], [0.179458, 10.02687, -0.0], [2.751245, 10.048528, -0.0], [4.339961, 0.11527, 1.582882], [1.483257, 3.700347, 1.582882], [4.283417, 3.840409, 1.582882], [-1.41233, 8.013077, 1.582882], [1.376556, 8.134524, 1.582882], [-1.459439, 11.873457, 1.582882], [2.944301, 4.003379, 0.0], [-0.081469, 7.884607, -0.0], [1.30467, 1.785459, 1.582882], [1.595114, 10.135021, 1.582882], [4.351385, 1.062431, 0.0], [-1.442604, 10.926703, -0.0], [0.000137, 4.782432, 1.582882], [2.871512, 7.081836, 1.582882]]}}, {"material": "β-Al₀.₇₅In₀.₂₅GaO₃", "is_an_ordered_model_of_an_alloy": true, "strains_along_the_cell_vectors_in_the_plane_percent": [0.33, -0.11], "principal_strains_in_the_plane_percent": [-0.4, 0.45], "strain_along_the_growth_percent": -0.47, "mean_bonds_A": {"In–O": 2.131, "Al–O": 1.947, "Ga–O in tetrahedra": 1.845}, "electronic_permittivity_r2scan": 3.49, "share_of_exact_exchange": 0.286, "orbitals_of_the_edges_r2scan": {"valence": {"O 2p": 0.982, "Ga 3d": 0.01}, "conduction": {"O 2s": 0.293, "O 2p": 0.073, "In 5s": 0.152, "Al 3s": 0.122, "Ga 4s": 0.344, "Ga 4p": 0.009}}, "gap_eV": {"r²SCAN": 3.34, "HSE06": 4.446, "dielectric-dependent hybrid": 5.54, "that hybrid with spin–orbit coupling": 5.541}, "structure_before_relaxing_A": {"symbols": ["O", "O", "O", "O", "O", "O", "O", "O", "O", "O", "O", "O", "In", "Al", "Al", "Al", "Ga", "Ga", "Ga", "Ga"], "cell": [[5.809, 0.0, 0.0], [-2.925066, 11.899769, 0.0], [0.0, 0.0, 3.036584]], "positions": [[0.156354, 1.963462, 0.0], [2.764431, 2.05866, 0.0], [0.04208, 5.902285, 0.0], [2.841854, 5.997484, 0.0], [0.119503, 9.841109, 0.0], [2.72758, 9.936307, 0.0], [4.304387, 0.047599, 1.518292], [1.582036, 3.891225, 1.518292], [4.190113, 3.986423, 1.518292], [-1.306179, 7.913346, 1.518292], [1.301898, 8.008545, 1.518292], [-1.420453, 11.85217, 1.518292], [2.990452, 4.045922, 0.0], [-0.106518, 7.853848, 0.0], [1.356015, 1.903963, 1.518292], [1.527919, 9.995806, 1.518292], [4.354899, 1.070979, 0.0], [-1.470965, 10.82879, 0.0], [-0.008432, 4.878905, 1.518292], [2.892366, 7.020864, 1.518292]]}, "structure_after_relaxing_A": {"symbols": ["O", "O", "O", "O", "O", "O", "O", "O", "O", "O", "O", "O", "In", "Al", "Al", "Al", "Ga", "Ga", "Ga", "Ga"], "cell": [[5.809, 0.0, 0.0], [-2.925066, 11.899769, 0.0], [0.0, 0.0, 3.022739]], "positions": [[0.15985, 1.788533, 0.0], [2.67447, 1.894332, 0.0], [0.103557, 6.046515, 0.0], [2.884004, 6.193272, 0.0], [0.131325, 9.831869, 0.0], [2.664184, 9.924604, 0.0], [4.281966, -0.064807, 1.511369], [1.447358, 3.770588, 1.511369], [4.373419, 3.959601, 1.511369], [-1.195848, 7.972576, 1.511369], [1.287106, 8.108012, 1.511369], [-1.465964, 11.813845, 1.511369], [2.966669, 4.07, 0.0], [-0.04586, 7.923644, 0.0], [1.293832, 1.773036, 1.511369], [1.485024, 10.006735, 1.511369], [4.314647, 0.98351, 0.0], [-1.50261, 10.774258, 0.0], [0.042886, 4.99252, 1.511369], [2.939327, 7.235049, 1.511369]]}}], "superlattice": {"thicknesses_A": {"β-Al₀.₂₅In₀.₅Ga₁.₂₅O₃": 11.1, "β-Al₀.₇₅In₀.₂₅GaO₃": 10.6}, "atoms_held": [2, 5, 9, 12, 16, 19, 22, 25, 29, 32, 36, 39, 44, 47, 50, 53, 58, 61, 64, 67, 71, 74, 78, 81, 85, 88, 93, 96, 100, 103, 107, 110, 113, 116, 121, 124, 127, 130, 135, 138], "structure_before_relaxing_A": {"symbols": ["O", "O", "O", "O", "O", "O", "O", "O", "O", "O", "O", "O", "O", "O", "O", "O", "O", "O", "O", "O", "O", "O", "O", "O", "O", "O", "O", "O", "O", "O", "O", "O", "O", "O", "O", "O", "O", "O", "O", "O", "O", "O", "In", "In", "In", "In", "In", "In", "In", "Al", "Al", "Al", "Ga", "Ga", "Ga", "Ga", "Ga", "Ga", "Ga", "Ga", "Ga", "Ga", "Ga", "Ga", "Ga", "Ga", "Ga", "Ga", "Ga", "Ga", "O", "O", "O", "O", "O", "O", "O", "O", "O", "O", "O", "O", "O", "O", "O", "O", "O", "O", "O", "O", "O", "O", "O", "O", "O", "O", "O", "O", "O", "O", "O", "O", "O", "O", "O", "O", "O", "O", "O", "O", "O", "O", "In", "In", "In", "Al", "Al", "Al", "Al", "Al", "Al", "Al", "Al", "Al", "Al", "Al", "Ga", "Ga", "Ga", "Ga", "Ga", "Ga", "Ga", "Ga", "Ga", "Ga", "Ga", "Ga", "Ga", "Ga"], "cell": [[5.809, 0.0, 0.0], [-2.925066, 11.899769, 0.0], [0.0, 0.0, 21.659764]], "positions": [[0.203464, 1.845783, 0.0], [0.203464, 1.845783, 3.165765], [0.203464, 1.845783, 6.33153], [0.203464, 1.845783, 9.497295], [2.67586, 1.873616, 3.165765], [2.67586, 1.873616, 6.33153], [2.67586, 1.873616, 9.497295], [0.049843, 5.74516, 0.0], [0.049843, 5.74516, 3.165765], [0.049843, 5.74516, 6.33153], [0.049843, 5.74516, 9.497295], [2.825002, 6.118782, 3.165765], [2.825002, 6.118782, 6.33153], [2.825002, 6.118782, 9.497295], [0.179458, 10.02687, 0.0], [0.179458, 10.02687, 3.165765], [0.179458, 10.02687, 6.33153], [0.179458, 10.02687, 9.497295], [2.751245, 10.048528, 3.165765], [2.751245, 10.048528, 6.33153], [2.751245, 10.048528, 9.497295], [4.339961, 0.11527, 1.582882], [4.339961, 0.11527, 4.748647], [4.339961, 0.11527, 7.914412], [1.483257, 3.700347, 1.582882], [1.483257, 3.700347, 4.748647], [1.483257, 3.700347, 7.914412], [1.483257, 3.700347, 11.080177], [4.283417, 3.840409, 1.582882], [4.283417, 3.840409, 4.748647], [4.283417, 3.840409, 7.914412], [-1.41233, 8.013077, 1.582882], [-1.41233, 8.013077, 4.748647], [-1.41233, 8.013077, 7.914412], [-1.41233, 8.013077, 11.080177], [1.376556, 8.134524, 1.582882], [1.376556, 8.134524, 4.748647], [1.376556, 8.134524, 7.914412], [-1.459439, 11.873457, 1.582882], [-1.459439, 11.873457, 4.748647], [-1.459439, 11.873457, 7.914412], [-1.459439, 11.873457, 11.080177], [2.944301, 4.003379, 0.0], [2.944301, 4.003379, 3.165765], [2.944301, 4.003379, 6.33153], [2.944301, 4.003379, 9.497295], [-0.081469, 7.884607, 3.165765], [-0.081469, 7.884607, 6.33153], [-0.081469, 7.884607, 9.497295], [1.30467, 1.785459, 1.582882], [1.30467, 1.785459, 4.748647], [1.30467, 1.785459, 7.914412], [1.595114, 10.135021, 1.582882], [1.595114, 10.135021, 4.748647], [1.595114, 10.135021, 7.914412], [1.595114, 10.135021, 11.080177], [4.351385, 1.062431, 0.0], [4.351385, 1.062431, 3.165765], [4.351385, 1.062431, 6.33153], [4.351385, 1.062431, 9.497295], [-1.442604, 10.926703, 3.165765], [-1.442604, 10.926703, 6.33153], [-1.442604, 10.926703, 9.497295], [0.000137, 4.782432, 1.582882], [0.000137, 4.782432, 4.748647], [0.000137, 4.782432, 7.914412], [2.871512, 7.081836, 1.582882], [2.871512, 7.081836, 4.748647], [2.871512, 7.081836, 7.914412], [2.871512, 7.081836, 11.080177], [0.15985, 1.788533, 12.591547], [0.15985, 1.788533, 15.614286], [0.15985, 1.788533, 18.637025], [2.67447, 1.894332, 12.591547], [2.67447, 1.894332, 15.614286], [2.67447, 1.894332, 18.637025], [2.67447, 1.894332, 0.0], [0.103557, 6.046515, 12.591547], [0.103557, 6.046515, 15.614286], [0.103557, 6.046515, 18.637025], [2.884004, 6.193272, 12.591547], [2.884004, 6.193272, 15.614286], [2.884004, 6.193272, 18.637025], [2.884004, 6.193272, 0.0], [0.131325, 9.831869, 12.591547], [0.131325, 9.831869, 15.614286], [0.131325, 9.831869, 18.637025], [2.664184, 9.924604, 12.591547], [2.664184, 9.924604, 15.614286], [2.664184, 9.924604, 18.637025], [2.664184, 9.924604, 0.0], [1.3569, 11.834962, 11.080177], [1.3569, 11.834962, 14.102916], [1.3569, 11.834962, 17.125655], [1.3569, 11.834962, 20.148394], [1.447358, 3.770588, 14.102916], [1.447358, 3.770588, 17.125655], [1.447358, 3.770588, 20.148394], [4.373419, 3.959601, 11.080177], [4.373419, 3.959601, 14.102916], [4.373419, 3.959601, 17.125655], [4.373419, 3.959601, 20.148394], [-1.195848, 7.972576, 14.102916], [-1.195848, 7.972576, 17.125655], [-1.195848, 7.972576, 20.148394], [1.287106, 8.108012, 11.080177], [1.287106, 8.108012, 14.102916], [1.287106, 8.108012, 17.125655], [1.287106, 8.108012, 20.148394], [-1.465964, 11.813845, 14.102916], [-1.465964, 11.813845, 17.125655], [-1.465964, 11.813845, 20.148394], [2.966669, 4.07, 12.591547], [2.966669, 4.07, 15.614286], [2.966669, 4.07, 18.637025], [-0.04586, 7.923644, 12.591547], [-0.04586, 7.923644, 15.614286], [-0.04586, 7.923644, 18.637025], [-0.04586, 7.923644, 0.0], [1.293832, 1.773036, 11.080177], [1.293832, 1.773036, 14.102916], [1.293832, 1.773036, 17.125655], [1.293832, 1.773036, 20.148394], [1.485024, 10.006735, 14.102916], [1.485024, 10.006735, 17.125655], [1.485024, 10.006735, 20.148394], [4.314647, 0.98351, 12.591547], [4.314647, 0.98351, 15.614286], [4.314647, 0.98351, 18.637025], [-1.50261, 10.774258, 12.591547], [-1.50261, 10.774258, 15.614286], [-1.50261, 10.774258, 18.637025], [-1.50261, 10.774258, 0.0], [0.042886, 4.99252, 11.080177], [0.042886, 4.99252, 14.102916], [0.042886, 4.99252, 17.125655], [0.042886, 4.99252, 20.148394], [2.939327, 7.235049, 14.102916], [2.939327, 7.235049, 17.125655], [2.939327, 7.235049, 20.148394]]}, "structure_after_relaxing_A": {"symbols": ["O", "O", "O", "O", "O", "O", "O", "O", "O", "O", "O", "O", "O", "O", "O", "O", "O", "O", "O", "O", "O", "O", "O", "O", "O", "O", "O", "O", "O", "O", "O", "O", "O", "O", "O", "O", "O", "O", "O", "O", "O", "O", "In", "In", "In", "In", "In", "In", "In", "Al", "Al", "Al", "Ga", "Ga", "Ga", "Ga", "Ga", "Ga", "Ga", "Ga", "Ga", "Ga", "Ga", "Ga", "Ga", "Ga", "Ga", "Ga", "Ga", "Ga", "O", "O", "O", "O", "O", "O", "O", "O", "O", "O", "O", "O", "O", "O", "O", "O", "O", "O", "O", "O", "O", "O", "O", "O", "O", "O", "O", "O", "O", "O", "O", "O", "O", "O", "O", "O", "O", "O", "O", "O", "O", "O", "In", "In", "In", "Al", "Al", "Al", "Al", "Al", "Al", "Al", "Al", "Al", "Al", "Al", "Ga", "Ga", "Ga", "Ga", "Ga", "Ga", "Ga", "Ga", "Ga", "Ga", "Ga", "Ga", "Ga", "Ga"], "cell": [[5.809, 0.0, 0.0], [-2.925066, 11.899769, 0.0], [0.0, 0.0, 21.659764]], "positions": [[0.180107, 1.815958, 0.05139], [0.203878, 1.820397, 3.167036], [0.203464, 1.845783, 6.33153], [0.19606, 1.825959, 9.475545], [2.67944, 1.890917, 3.144222], [2.67586, 1.873616, 6.33153], [2.673136, 1.891366, 9.496947], [0.087193, 6.006665, 0.079446], [0.09999, 5.78062, 3.20168], [0.049843, 5.74516, 6.33153], [0.100261, 5.778488, 9.444526], [2.886514, 6.185505, 3.124926], [2.825002, 6.118782, 6.33153], [2.889484, 6.187512, 9.516503], [0.11994, 9.846378, -0.030528], [0.169976, 10.009466, 3.16304], [0.179458, 10.02687, 6.33153], [0.167908, 10.003465, 9.489658], [2.754503, 9.994764, 3.151297], [2.751245, 10.048528, 6.33153], [2.75214, 9.975732, 9.495678], [4.311856, 0.056549, 1.602261], [4.339961, 0.11527, 4.748647], [4.336653, 0.097727, 7.906569], [1.46922, 3.737521, 1.593691], [1.483257, 3.700347, 4.748647], [1.483706, 3.700838, 7.909627], [1.465742, 3.735569, 11.042796], [4.327846, 3.920503, 1.613503], [4.283417, 3.840409, 4.748647], [4.280766, 3.840771, 7.912474], [-1.293199, 7.991745, 1.374334], [-1.41233, 8.013077, 4.748647], [-1.407764, 8.034896, 7.925293], [-1.305012, 8.001803, 11.267763], [1.31891, 8.104471, 1.453726], [1.376556, 8.134524, 4.748647], [1.360243, 8.130494, 7.926163], [-1.461152, 11.84285, 1.580023], [-1.459439, 11.873457, 4.748647], [-1.460394, 11.870681, 7.912442], [-1.466811, 11.841381, 11.052175], [2.972174, 4.035821, 0.047223], [2.944244, 4.044988, 3.161157], [2.944301, 4.003379, 6.33153], [2.938673, 4.049755, 9.486133], [-0.106618, 7.887904, 3.113997], [-0.081469, 7.884607, 6.33153], [-0.110623, 7.879286, 9.546144], [1.303842, 1.784926, 1.596411], [1.30467, 1.785459, 4.748647], [1.304635, 1.787603, 7.912215], [1.56421, 10.075745, 1.57628], [1.595114, 10.135021, 4.748647], [1.582751, 10.11283, 7.907143], [1.555467, 10.075365, 11.057351], [4.335084, 1.014296, 0.032299], [4.343024, 1.055532, 3.160408], [4.351385, 1.062431, 6.33153], [4.337443, 1.057367, 9.47812], [-1.455966, 10.917107, 3.170464], [-1.442604, 10.926703, 6.33153], [-1.461546, 10.900596, 9.474941], [0.028643, 4.901027, 1.57498], [0.000137, 4.782432, 4.748647], [-0.001779, 4.781085, 7.900921], [2.910169, 7.161119, 1.533452], [2.871512, 7.081836, 4.748647], [2.871102, 7.106025, 7.908761], [2.905104, 7.164372, 11.099348], [0.178398, 1.816967, 12.572608], [0.15985, 1.788533, 15.614286], [0.163544, 1.79287, 18.648124], [2.677436, 1.889127, 12.590023], [2.67447, 1.894332, 15.614286], [2.679243, 1.901137, 18.64233], [2.681669, 1.891589, 0.033814], [0.078807, 6.008415, 12.545116], [0.103557, 6.046515, 15.614286], [0.108936, 6.034256, 18.652951], [2.847414, 6.135207, 12.611056], [2.884004, 6.193272, 15.614286], [2.880416, 6.189958, 18.638357], [2.850781, 6.140922, 0.011332], [0.12231, 9.84835, 12.649415], [0.131325, 9.831869, 15.614286], [0.126537, 9.832833, 18.647919], [2.692714, 9.97453, 12.646558], [2.664184, 9.924604, 15.614286], [2.659271, 9.941349, 18.645707], [2.691234, 9.986477, -0.024451], [1.385013, 11.954836, 11.028561], [1.360399, 11.85766, 14.093175], [1.3569, 11.834962, 17.125655], [1.359574, 11.863714, 20.174465], [1.448825, 3.770375, 14.100058], [1.447358, 3.770588, 17.125655], [1.45416, 3.769957, 20.175667], [4.329016, 3.905175, 11.022401], [4.375883, 3.953443, 14.096484], [4.373419, 3.959601, 17.125655], [4.372097, 3.964116, 20.180776], [-1.197527, 7.943147, 14.131953], [-1.195848, 7.972576, 17.125655], [-1.19134, 7.929091, 20.13692], [1.312924, 8.098185, 11.188157], [1.287228, 8.101171, 14.108096], [1.287106, 8.108012, 17.125655], [1.293738, 8.103223, 20.162766], [-1.461393, 11.831697, 14.110554], [-1.465964, 11.813845, 17.125655], [-1.459699, 11.838724, 20.166244], [2.969433, 4.033321, 12.57991], [2.966669, 4.07, 15.614286], [2.972124, 4.068053, 18.651159], [-0.049307, 7.927453, 12.650207], [-0.04586, 7.923644, 15.614286], [-0.04708, 7.917855, 18.633303], [-0.048758, 7.926731, -0.028241], [1.302389, 1.78233, 11.035286], [1.297666, 1.77991, 14.103185], [1.293832, 1.773036, 17.125655], [1.295837, 1.786745, 20.171262], [1.481758, 10.026445, 14.109327], [1.485024, 10.006735, 17.125655], [1.48089, 10.027532, 20.15898], [4.333631, 1.020472, 12.587733], [4.314647, 0.98351, 15.614286], [4.317478, 0.986025, 18.643755], [-1.477507, 10.813132, 12.583567], [-1.50261, 10.774258, 15.614286], [-1.50465, 10.790925, 18.654704], [-1.475492, 10.82056, 0.039287], [0.023964, 4.891564, 11.061644], [0.043784, 4.992094, 14.094971], [0.042886, 4.99252, 17.125655], [0.047284, 4.994049, 20.182225], [2.935274, 7.219189, 14.099138], [2.939327, 7.235049, 17.125655], [2.937332, 7.209052, 20.16633]]}}, "run_times": ["r²SCAN relaxation of a strained layer in the DFT code, 2 runs (20 atoms): 35 to 59 s each on 16 vCPUs (AMD EPYC).", "r²SCAN bands and permittivity of a strained layer in the DFT code, 2 runs (20 atoms): 620 to 622 s each on 16 vCPUs (Intel Xeon).", "r²SCAN, HSE06, dielectric-dependent hybrid and spin–orbit levels of a strained layer in the DFT code, 2 runs (20 atoms): 78 to 257 s each on 16 vCPUs (AMD EPYC, Intel Xeon).", "r²SCAN relaxation of the superlattice (140 atoms): 169 s on 16 vCPUs (Intel Xeon)."]}